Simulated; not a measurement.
{"series": "Guests put into the same voids of amorphous TaB₂, in which only the guest changes", "guest": "W", "host": "amorphous TaB₂", "what": "One extra W atom, put in turn into each cell's roomiest void and the roomiest that lies 4.5 Å or more from that, and the lowest way that was found out of the place in which it comes to rest. That can be the site of a host atom, which it has pushed away. These are single hops, often uphill or with neighbours moving too, and not a path across the film.", "method": "Plane-wave PAW DFT in our DFT code, in neutral cells at the host's own lattice, with a Gaussian smearing of 0.1 eV and no vibrational terms. r²SCAN relaxed the atoms to about 0.025 eV/Å, and ran climbing-image elastic bands to 0.06, at the one k-point (¼, ¼, ¼) and without the program's default test that a top has only one unstable direction. Its energies are single points with a search for lower electronic states, on a shifted 2×2×2 mesh, with a smooth cutoff centred on 510 eV, and are extrapolated to no smearing. PBEsol and RPBE have the same structures, scaled to the host's volume in that functional, with no relaxation or search of their own, so a very low barrier can come out negative. They start from r²SCAN's state, or for a foreign guest from V to Ni afresh, with a moment on it.", "search": "The learned potential PET-MAD-S 1.6 let the guest fall, up to six times, to any lower state that it found within 2 Å or behind a barrier under 0.3 eV. It then pulled it in up to 16 directions until it rested in a well 2 Å or more away, and relaxed up to six of those paths. r²SCAN ran up to four of the lowest. From r²SCAN's start, another learned potential then made bands to up to 32 points around the guest, and r²SCAN ran up to three of the lowest. Where r²SCAN met a lower start, both searches proposed again from there, for up to six rounds in all. r²SCAN's lowest band from the last start that moves the guest 1.8 Å or more is given, with any that ends in a well preferred. In 1 of the voids a like guest's result pointed to a much lower path or site, so its path, or its whole structure with this guest in its place, was tried too, with more rounds from any lower start. ", "definitions": "The solution energy is the cell's with the guest, less the host's and that of an atom of the guest's element. Where the host relaxed to a lower state once the guest was taken out, that state is the reference (host_settled_by_eV). The barrier is the path's top over its start, and the top over the element is the sum of those two. Any settling of the glass along the path counts in its top and end. An element's reference is its crystal, relaxed in each functional: body-centred cubic W. A rate is (kT/h) exp(−barrier/kT), with that prefactor assumed, for a guest that is already at the start. It ignores the hop back, and so is no rate of diffusion. Neighbours lie within 0.45 Å of the sum of the two covalent radii. Charges and volumes are Bader's, and are null where the program warned of unstable basins at or beside the guest, and for Be, whose charges proved erratic. Moments are Hirshfeld's, and in a host that is otherwise no magnet a small one on the cell alone may be an artefact. atoms_near lists those within 3.6 Å of the guest, by their x, y and z from it in Å. band is at the one k-point, and gives each image's distance of the guest from its start in Å, and its energy in eV. Of the other bands, an unfinished one was usually stopped as too high, so its top is no saddle, and one to no well ends under 0.05 eV below its top. band's_warnings are the program's own codes. estimated_change_at_a_relaxed_volume_eV comes from the pressures and the bulk modulus, and isn't included in any value.", "lab_check": "This missed its check. It rests on three loose measurements of Cu's activation energy, with a mark of 25% on average. The last probably includes the energy of solution, and our mean top over the element is 58% under it. We found no value that we could use for amorphous Ta–N, Ta–Si–N, Ti–Si–N, W–N or a carbide. In 32 scored cases in metallic glasses the same barrier was on average 53% off, and too low in all. So these single hops' barriers and rates shouldn't be taken for those of long-range diffusion. No solution energy was checked.", "known_errors": "Sites differ, so in nitrides and carbides a case's mean solution energy has a standard error of about 0.24 eV (34% of its typical size), and its mean barrier one of 0.23 eV (18%). In other hosts those are 0.16 eV (26%) and 0.18 eV (16%). A missed path leaves a barrier too high, and a missed site leaves a solution energy too high and usually its barrier too low. A settling of the glass that no run exposed counts as binding, and leaves a solution energy too low. The later rounds of the search lowered the first round's top by over 0.1 eV in 161 of 791 voids. In 5% of hops the motion across the top is chiefly the host's, so the barrier of the guest's own step may differ. In 15 cases, a search twice as hard from another seed moved 90 solution energies by a mean of 0.24 eV (31% of their mean size): 22 down and 14 up by over 0.1 eV, and at worst by 2.0. It moved 88 barriers by a mean of 0.29 eV (22% of their mean size): 22 down and 24 up by over 0.1 eV, and at worst by 2.5. It moved those 15 cases' mean barriers by a mean of 0.16 eV (12% of their mean size). Going from the one k-point to the mesh moved 1309 barriers of voids and vacancies by a mean of 0.05 eV (5% of their mean size), and a 3×3×3 mesh then moved 16 voids' barriers by a mean of 0.02 eV (1% of their mean size). VASP's r²SCAN, on the same structures, differed from 23 barriers by a mean of 0.005 eV (0.5% of their mean size). The test of a top's order left 13 voids' barriers unchanged, 12 of them in metallic glasses. Three more, in trial cells of nitrides, gave no comparison, as the repeat found a lower start. No larger cell was tried.", "the_host": {"cells": "3 periodic cells with no surface, chosen from four or five for a low energy and no strong Bragg peak, though so small a cell can be partly ordered or demixed. Learned potentials quenched them from the melt (NEP89, under 1 GPa, at about 40 K/ps). The learned PET-MAD-S 1.6 annealed each briefly and kept whichever of 520 or more local disturbances, swaps of unlike atoms among them, lowered it, and r²SCAN relaxed it to about zero stress. Such a glass can still settle further, and a deposited film can be more porous, less pure or crystalline.", "atoms_in_a_cell": {"B": 80, "Ta": 40}, "in_r²SCAN_without_spin": {"density_g_cm3": 11.28, "one_cell's_rough_bulk_modulus_GPa": 250, "states_at_the_Fermi_level_per_eV_and_atom": 0.24, "mean_Bader_charges_e": {"B": -0.72, "Ta": 1.44}}}, "over_the_voids": {"solution_energy_eV": {"count": 6, "mean": {"r²SCAN": 0.56, "PBEsol": 0.21, "RPBE": 0.45}, "r²SCAN's_range": [0.2], "r²SCAN's_standard_error": 0.15, "methods'_agreement_beyond_0.05_eV": {"on_each_member's_sign": {"agree": 3, "disagree": 3}, "on_each_pair's_order": {"agree": 11, "disagree": 0, "too_close_to_tell": 4}}}, "barrier_eV": {"count": 6, "mean": {"r²SCAN": 3.0, "PBEsol": 3.04, "RPBE": 2.85}, "r²SCAN's_range": [1.78], "r²SCAN's_standard_error": 0.28, "methods'_agreement_beyond_0.05_eV": {"on_each_member's_sign": {"agree": 6, "disagree": 0}, "on_each_pair's_order": {"agree": 13, "disagree": 1, "too_close_to_tell": 1}}}, "top_over_the_element_eV": {"count": 6, "mean": {"r²SCAN": 3.56, "PBEsol": 3.25, "RPBE": 3.3}, "r²SCAN's_range": [2.71, 4.48], "r²SCAN's_standard_error": 0.27, "methods'_agreement_beyond_0.05_eV": {"on_each_member's_sign": {"agree": 6, "disagree": 0}, "on_each_pair's_order": {"agree": 14, "disagree": 1}}}}, "voids": [{"cell": 1, "solution_energy_eV": {"r²SCAN": 0.3, "PBEsol": -0.14, "RPBE": 0.18}, "barrier_eV": {"PBEsol": 3.59, "RPBE": 3.41}, "top_over_the_element_eV": {"PBEsol": 3.45, "RPBE": 3.59}, "end_over_start_eV": {"PBEsol": 0.95, "RPBE": 0.8}, "log10_of_the_hop's_rate_per_s": {"100 °C": {"r²SCAN": -36.1, "PBEsol": -35.6, "RPBE": -33.2, "spread": 2.9}, "400 °C": {"r²SCAN": -14.0, "PBEsol": -13.7, "RPBE": -12.4, "spread": 1.6}}, "in_r²SCAN": {"start's_distance_from_the_void_Å": 0.6, "at_the_start": {"neighbours": {"B": {"count": 9, "shortest_Å": 2.18, "mean_Å": 2.31}, "Ta": {"count": 8, "shortest_Å": 2.64, "mean_Å": 3.13}}, "charge_e": 0.82, "volume_Å³": 12.8, "moment_μB": 0.0}, "host_atoms_displaced_over_1_Å_at_the_start": {}, "rise_in_the_cell's_pressure_on_insertion_GPa": 2.08, "estimated_change_at_a_relaxed_volume_eV": {"solution_energy": -0.06, "barrier": -0.05}, "at_the_top": {"neighbours": {"B": {"count": 6, "shortest_Å": 2.09, "mean_Å": 2.3}, "Ta": {"count": 8, "shortest_Å": 2.66, "mean_Å": 3.14}}, "charge_e": 0.45, "volume_Å³": 15.1, "moment_μB": 0.0}, "moving_most_across_the_top": "the guest", "at_the_end": {"neighbours": {"B": {"count": 9, "shortest_Å": 2.2, "mean_Å": 2.33}, "Ta": {"count": 7, "shortest_Å": 2.73, "mean_Å": 3.16}}, "charge_e": 0.86, "volume_Å³": 13.4, "moment_μB": 0.0}, "jump_Å": 2.8, "neighbours_left_behind": 11, "other_atoms_that_moved_over_1_Å": ["Ta 2.3"], "band": [[0.0, 0.0], [0.1, 0.21], [0.2, 0.35], [0.5, 1.33], [0.9, 2.5], [1.6, 3.45], [2.0, 2.9], [2.4, 2.28], [2.7, 1.67], [2.8, 0.78], [2.8, 0.56]], "other_bands'_tops_eV": ["4.15 (unfinished)", "4.89 (unfinished)", "5.85 (unfinished)"], "moved_with_spin": false, "rise_in_the_cell's_pressure_from_start_to_top_GPa": 0.67}}, {"cell": 1, "solution_energy_eV": {"r²SCAN": 0.2, "PBEsol": -0.27, "RPBE": 0.13}, "barrier_eV": {"r²SCAN": 2.65, "PBEsol": 2.75, "RPBE": 2.49}, "top_over_the_element_eV": {"r²SCAN": 2.86, "PBEsol": 2.48, "RPBE": 2.61}, "end_over_start_eV": {"r²SCAN": 2.1, "PBEsol": 2.23, "RPBE": 1.97}, "log10_of_the_hop's_rate_per_s": {"100 °C": {"r²SCAN": -22.9, "PBEsol": -24.3, "RPBE": -20.7, "spread": 3.6}, "400 °C": {"r²SCAN": -6.7, "PBEsol": -7.5, "RPBE": -5.5, "spread": 2.0}}, "in_r²SCAN": {"start's_distance_from_the_void_Å": 0.7, "at_the_start": {"neighbours": {"B": {"count": 9, "shortest_Å": 2.12, "mean_Å": 2.28}, "Ta": {"count": 7, "shortest_Å": 2.8, "mean_Å": 3.06}}, "charge_e": 0.81, "volume_Å³": 12.4, "moment_μB": 0.0}, "host_atoms_displaced_over_1_Å_at_the_start": {}, "rise_in_the_cell's_pressure_on_insertion_GPa": 1.66, "estimated_change_at_a_relaxed_volume_eV": {"solution_energy": -0.03, "barrier": -0.09}, "at_the_top": {"neighbours": {"B": {"count": 10, "shortest_Å": 2.13, "mean_Å": 2.43}, "Ta": {"count": 6, "shortest_Å": 2.7, "mean_Å": 2.95}}, "charge_e": 0.69, "volume_Å³": 13.4, "moment_μB": 0.0, "atoms_near": "B -2.09 0.43 0.10; B 1.08 1.79 -0.86; B 0.24 -2.10 -0.92; B 0.91 2.00 0.79; B 1.57 -1.18 -1.28; B 1.77 0.49 1.66; B 1.91 0.46 -1.60; B -1.65 1.33 1.47; B -0.47 -2.56 0.50; B -2.13 0.56 -1.54; Ta -0.22 -0.34 -2.67; Ta 1.73 -1.85 1.13; Ta -1.67 -0.96 2.04; Ta -1.00 2.62 -0.82; Ta -2.17 -1.83 -0.96; B 0.82 0.32 3.07; B -0.80 1.10 2.92; Ta 3.10 1.62 0.11"}, "moving_most_across_the_top": "B, 2.7 Å from the guest", "at_the_end": {"neighbours": {"B": {"count": 8, "shortest_Å": 2.13, "mean_Å": 2.31}, "Ta": {"count": 5, "shortest_Å": 2.56, "mean_Å": 2.86}}, "charge_e": 0.66, "volume_Å³": 13.6, "moment_μB": 0.0}, "jump_Å": 2.27, "neighbours_left_behind": 8, "other_atoms_that_moved_over_1_Å": ["B 1.5", "B 1.4", "Ta 1.2", "B 1.1"], "band": [[0.0, 0.0], [0.0, 1.04], [0.1, 0.58], [0.4, 1.51], [1.3, 2.29], [1.6, 2.64], [1.7, 2.08], [1.7, 2.07], [1.8, 2.23], [2.0, 2.51], [2.3, 2.0]], "other_bands'_tops_eV": ["2.99 (unfinished)", "3.56 (unfinished)", "3.57 (unfinished)", "4.14 (unfinished)", "4.27 (unfinished)"], "moved_with_spin": false, "rise_in_the_cell's_pressure_from_start_to_top_GPa": 1.41}}, {"cell": 2, "doubts": ["Some of these results are doubtful; see the notes after them."], "barrier_eV": {"r²SCAN": 3.41, "PBEsol": 3.72, "RPBE": 3.26}, "end_over_start_eV": {"r²SCAN": 3.1, "PBEsol": 3.5, "RPBE": 3.01}, "log10_of_the_hop's_rate_per_s": {"100 °C": {"r²SCAN": -33.2, "PBEsol": -37.3, "RPBE": -31.1, "spread": 6.2}, "400 °C": {"r²SCAN": -12.4, "PBEsol": -14.7, "RPBE": -11.2, "spread": 3.5}}, "host_settled_by_eV": {"r²SCAN": 0.38}, "in_r²SCAN": {"start's_distance_from_the_void_Å": 0.8, "at_the_start": {"neighbours": {"B": {"count": 8, "shortest_Å": 2.2, "mean_Å": 2.39}, "Ta": {"count": 8, "shortest_Å": 2.64, "mean_Å": 3.01}}, "charge_e": 0.57, "volume_Å³": 13.8, "moment_μB": 0.0, "atoms_near": "B -0.27 -1.86 1.14; B -1.72 -0.46 -1.33; B 1.50 -1.62 0.29; B 2.29 0.04 0.72; B -2.42 0.49 0.03; B 1.97 1.50 -0.33; B 0.94 1.39 -1.87; B -1.62 1.64 1.13; Ta 0.68 1.90 1.70; Ta -1.35 2.01 -1.16; Ta -0.16 -2.51 -1.19; Ta 2.37 -0.66 -1.78; Ta -1.44 -0.24 2.77; Ta 1.47 -0.89 2.69; Ta -2.66 -1.70 0.54; B 1.01 2.96 -1.03; Ta -0.49 0.11 -3.37; B -0.22 -2.34 2.70"}, "host_atoms_displaced_over_1_Å_at_the_start": {"B": 2}, "rise_in_the_cell's_pressure_on_insertion_GPa": 2.52, "estimated_change_at_a_relaxed_volume_eV": {"solution_energy": -0.13, "barrier": -0.36}, "at_the_top": {"neighbours": {"B": {"count": 8, "shortest_Å": 2.19, "mean_Å": 2.45}, "Ta": {"count": 7, "shortest_Å": 2.54, "mean_Å": 3.0}}, "charge_e": 0.4, "volume_Å³": 14.5, "moment_μB": 0.0, "atoms_near": "B 1.50 1.05 1.20; B 0.28 2.18 0.31; B -2.14 -0.96 0.22; B 1.14 0.50 -2.12; B 0.46 1.90 -1.57; B -1.73 -0.40 1.80; Ta 1.93 -1.53 -0.64; Ta -2.21 1.32 0.37; B 0.75 -2.04 1.46; B 1.64 -0.51 2.07; Ta -1.69 -0.72 -2.06; Ta -0.17 1.11 2.78; B -0.84 -1.84 2.26; Ta 2.50 1.82 -0.86; B -0.24 1.00 -3.05; Ta -0.84 -3.14 0.12; B -0.27 -2.70 -2.13; B -1.08 3.30 0.24; B -2.79 -2.13 -0.69"}, "moving_most_across_the_top": "B, 2.5 Å from the guest", "at_the_end": {"neighbours": {"B": {"count": 6, "shortest_Å": 2.18, "mean_Å": 2.36}, "Ta": {"count": 8, "shortest_Å": 2.57, "mean_Å": 3.07}}, "charge_e": 0.41, "volume_Å³": 14.9, "moment_μB": 0.0}, "jump_Å": 2.07, "neighbours_left_behind": 8, "other_atoms_that_moved_over_1_Å": ["B 1.8", "B 1.5", "B 1.1", "B 1.0"], "band": [[0.0, 0.0], [0.3, 0.68], [0.6, 0.94], [0.2, 0.33], [0.6, 0.94], [0.7, 0.75], [0.9, 0.93], [1.2, 1.8], [1.4, 2.55], [1.6], [2.1, 2.61]], "other_bands'_tops_eV": ["4.18 (unfinished)", "4.21 (unfinished)", "8.04 (unfinished)"], "moved_with_spin": false, "rise_in_the_cell's_pressure_from_start_to_top_GPa": 2.74}, "notes_on_the_results": {"doubts": ["The host settled by 0.4 eV around this guest, so its cell is no longer quite the one that other guests met."]}}, {"cell": 2, "took_the_site_of_a_host_atom": "B", "doubts": ["Some of these results are doubtful; see the notes after them."], "solution_energy_eV": {"r²SCAN": 0.6, "PBEsol": 0.53, "RPBE": 0.5}, "end_over_start_eV": {"PBEsol": 2.37, "RPBE": 2.26}, "log10_of_the_hop's_rate_per_s": {"100 °C": {"r²SCAN": -30.2, "PBEsol": -29.1, "RPBE": -28.1, "spread": 2.1}, "400 °C": {"r²SCAN": -10.7, "PBEsol": -10.1, "RPBE": -9.6, "spread": 1.1}}, "in_r²SCAN": {"start's_distance_from_the_void_Å": 2.0, "at_the_start": {"neighbours": {"B": {"count": 7, "shortest_Å": 2.15, "mean_Å": 2.23}, "Ta": {"count": 7, "shortest_Å": 2.63, "mean_Å": 2.9}}, "charge_e": 0.54, "volume_Å³": 13.1, "moment_μB": 0.0, "atoms_near": "B -0.05 0.08 -2.15; B -0.57 -0.58 2.01; B 1.49 -1.61 0.10; B -1.37 0.96 -1.45; B 0.69 2.00 0.86; B 1.00 -1.12 1.73; B -0.75 1.24 1.79; Ta -2.50 -0.12 0.81; Ta 2.54 0.34 0.84; Ta 0.91 2.18 -1.59; Ta -0.48 -2.85 0.49; Ta 2.12 -0.35 -2.03; Ta -1.87 -1.46 -1.84; Ta -1.52 2.81 0.07; B 1.16 1.74 2.54; B 1.56 0.07 3.00; B 2.22 2.58 0.25; B 3.09 -1.58 -0.26; B 0.30 -0.96 -3.40"}, "host_atoms_displaced_over_1_Å_at_the_start": {"B": 6}, "rise_in_the_cell's_pressure_on_insertion_GPa": 4.21, "estimated_change_at_a_relaxed_volume_eV": {"solution_energy": -0.28, "barrier": -0.09}, "at_the_top": {"neighbours": {"B": {"count": 9, "shortest_Å": 2.16, "mean_Å": 2.26}, "Ta": {"count": 5, "shortest_Å": 2.59, "mean_Å": 2.96}}, "charge_e": 0.8, "volume_Å³": 12.3, "moment_μB": 0.0, "atoms_near": "B -1.99 0.39 -0.75; B 0.90 -1.77 -0.91; B -1.15 1.89 0.09; B -0.66 1.30 1.68; B -1.87 -1.20 0.27; B -0.36 -0.44 2.20; B 0.51 2.17 -0.53; B -0.47 -2.25 0.05; B 1.42 1.08 -1.68; Ta 2.55 -0.40 -0.15; Ta 1.70 1.02 2.09; B 2.37 1.78 -0.40; Ta -0.76 1.69 -2.40; B -1.63 -0.45 -2.54; Ta 1.24 -2.20 1.84; Ta 0.58 -0.68 -3.04; B 2.16 -2.67 -0.29"}, "moving_most_across_the_top": "B, 3.8 Å from the guest", "at_the_end": {"neighbours": {"B": {"count": 8, "shortest_Å": 2.1, "mean_Å": 2.28}, "Ta": {"count": 6, "shortest_Å": 2.8, "mean_Å": 2.98}}, "charge_e": 0.72, "volume_Å³": 13.3, "moment_μB": 0.0}, "jump_Å": 2.28, "neighbours_left_behind": 8, "other_atoms_that_moved_over_1_Å": ["B 2.0", "B 1.6", "Ta 1.4", "B 1.2", "B 1.2", "B 1.2"], "band": [[0.0, 0.0], [0.1, 0.77], [0.1, 0.86], [0.4, 2.81], [1.4, 3.11], [1.6, 2.83], [1.9, 2.4], [1.9, 3.24], [1.9, 3.49], [2.0, 3.33], [2.3, 2.56]], "other_bands'_tops_eV": ["3.74", "4.12", "5.70 (unfinished)", "9.27 (unfinished)"], "moved_with_spin": false, "rise_in_the_cell's_pressure_from_start_to_top_GPa": 0.66}, "notes_on_the_results": {"doubts": ["The motion across the top is chiefly that of other atoms, so the barrier of the hopping atom's own step may differ."]}}, {"cell": 3, "took_the_site_of_a_host_atom": "B", "solution_energy_eV": {"r²SCAN": 0.93, "PBEsol": 0.55, "RPBE": 0.77}, "barrier_eV": {"r²SCAN": 1.78, "PBEsol": 1.84, "RPBE": 1.77}, "top_over_the_element_eV": {"r²SCAN": 2.71, "PBEsol": 2.38, "RPBE": 2.54}, "end_over_start_eV": {"r²SCAN": 0.98, "PBEsol": 1.07, "RPBE": 0.87}, "log10_of_the_hop's_rate_per_s": {"100 °C": {"r²SCAN": -11.2, "PBEsol": -11.9, "RPBE": -11.0, "spread": 0.9}, "400 °C": {"r²SCAN": -0.2, "PBEsol": -0.6, "RPBE": -0.1, "spread": 0.5}}, "in_r²SCAN": {"start's_distance_from_the_void_Å": 1.6, "at_the_start": {"neighbours": {"B": {"count": 8, "shortest_Å": 2.19, "mean_Å": 2.37}, "Ta": {"count": 7, "shortest_Å": 2.64, "mean_Å": 3.1}}, "charge_e": 0.69, "volume_Å³": 14.3, "moment_μB": 0.0, "atoms_near": "B 1.09 -0.75 1.75; B 0.24 -1.97 0.95; B 1.85 0.34 -1.32; B -0.78 -1.24 -1.81; B 0.94 -1.09 -1.84; B 0.38 0.68 2.38; B -2.45 0.38 0.58; B 0.76 1.70 -1.81; Ta 2.10 1.34 0.88; Ta -1.80 1.17 -1.55; Ta -1.95 -1.81 0.11; Ta 2.72 -1.50 0.22; B -1.31 0.99 2.91; B -2.57 -0.10 2.27; Ta -0.70 -1.29 3.17; Ta 0.67 -3.34 -0.92"}, "host_atoms_displaced_over_1_Å_at_the_start": {"B": 3}, "rise_in_the_cell's_pressure_on_insertion_GPa": 2.62, "estimated_change_at_a_relaxed_volume_eV": {"solution_energy": -0.1, "barrier": -0.04}, "at_the_top": {"neighbours": {"B": {"count": 6, "shortest_Å": 2.22, "mean_Å": 2.32}, "Ta": {"count": 6, "shortest_Å": 2.68, "mean_Å": 2.87}}, "charge_e": 0.49, "volume_Å³": 15.6, "moment_μB": 0.0}, "moving_most_across_the_top": "B, 2.4 Å from the guest", "at_the_end": {"neighbours": {"B": {"count": 7, "shortest_Å": 2.17, "mean_Å": 2.31}, "Ta": {"count": 7, "shortest_Å": 2.61, "mean_Å": 2.94}}, "charge_e": 0.44, "volume_Å³": 14.6, "moment_μB": 0.0}, "jump_Å": 2.06, "neighbours_left_behind": 7, "other_atoms_that_moved_over_1_Å": ["B 1.5", "B 1.0"], "band": [[0.0, 0.0], [0.5, 0.79], [1.2, 0.7], [1.2, 0.76], [1.3, 0.9], [1.5], [1.7, 1.66], [1.9, 1.47], [2.0, 1.43], [2.0, 1.12], [2.1, 0.97]], "other_bands'_tops_eV": ["2.15 (unfinished)", "2.85 (unfinished)", "3.41 (unfinished)"], "moved_with_spin": false, "rise_in_the_cell's_pressure_from_start_to_top_GPa": 0.5}}, {"cell": 3, "solution_energy_eV": {"r²SCAN": 0.24, "PBEsol": -0.18, "RPBE": 0.16}, "barrier_eV": {"r²SCAN": 3.37, "PBEsol": 3.25, "RPBE": 3.15}, "top_over_the_element_eV": {"r²SCAN": 3.61, "PBEsol": 3.08, "RPBE": 3.31}, "end_over_start_eV": {"r²SCAN": 1.62, "PBEsol": 1.34, "RPBE": 1.44}, "log10_of_the_hop's_rate_per_s": {"100 °C": {"r²SCAN": -32.6, "PBEsol": -31.1, "RPBE": -29.6, "spread": 3.0}, "400 °C": {"r²SCAN": -12.0, "PBEsol": -11.2, "RPBE": -10.4, "spread": 1.6}}, "in_r²SCAN": {"start's_distance_from_the_void_Å": 0.6, "at_the_start": {"neighbours": {"B": {"count": 8, "shortest_Å": 2.13, "mean_Å": 2.39}, "Ta": {"count": 7, "shortest_Å": 2.68, "mean_Å": 2.98}}, "charge_e": 0.62, "volume_Å³": 13.6, "moment_μB": 0.0, "atoms_near": "B -1.81 -0.38 -1.06; B -0.43 0.83 2.02; B 2.16 -0.25 0.64; B 1.33 1.12 1.46; B -0.79 -1.79 -1.43; B -0.41 2.00 -1.31; B -1.10 -0.87 2.12; Ta 2.02 1.54 -0.88; Ta 1.09 -2.34 0.74; Ta -2.49 0.76 1.04; B 0.88 -2.10 -1.64; Ta -0.47 0.26 -2.82; Ta 0.02 2.95 0.77; B -1.86 2.51 -0.41; Ta -2.16 -2.31 0.43; B 1.88 0.24 -2.71; B -0.65 -2.61 2.28; B -1.94 2.13 -2.06"}, "host_atoms_displaced_over_1_Å_at_the_start": {"B": 2}, "rise_in_the_cell's_pressure_on_insertion_GPa": 2.32, "estimated_change_at_a_relaxed_volume_eV": {"solution_energy": -0.08, "barrier": -0.03}, "at_the_top": {"neighbours": {"B": {"count": 8, "shortest_Å": 2.06, "mean_Å": 2.53}, "Ta": {"count": 8, "shortest_Å": 2.54, "mean_Å": 3.08}}, "charge_e": 0.52, "volume_Å³": 14.7, "moment_μB": 0.0}, "moving_most_across_the_top": "the guest", "at_the_end": {"neighbours": {"B": {"count": 8, "shortest_Å": 2.15, "mean_Å": 2.33}, "Ta": {"count": 7, "shortest_Å": 2.58, "mean_Å": 3.01}}, "charge_e": 0.66, "volume_Å³": 13.3, "moment_μB": 0.0}, "jump_Å": 3.32, "neighbours_left_behind": 9, "other_atoms_that_moved_over_1_Å": ["B 2.5", "B 1.6", "B 1.5"], "band": [[0.0, 0.0], [0.1, 0.52], [1.0, 2.28], [1.5, 3.03], [1.7, 2.73], [1.7, 2.52], [1.7, 2.51], [1.8, 3.16], [2.4, 3.29], [3.2, 1.41], [3.3, 1.25]], "other_bands'_tops_eV": ["5.93", "5.97", "4.42 (unfinished)", "4.82 (unfinished)", "7.74 (unfinished)"], "moved_with_spin": false, "rise_in_the_cell's_pressure_from_start_to_top_GPa": 0.45}}], "run_times": ["a search for paths on the learned potential PET-MAD-S 1.6 (121 atoms): 5,030 s on 16 vCPUs (Intel Xeon).", "r²SCAN relaxations and elastic bands in our DFT code, for a guest in a void, 18 runs (121 atoms): 40 to 145 s each on one H100.", "searches for saddles and their ends with a learned potential, and not DFT, 8 runs (121 atoms): 34 to 180 s each on one shared H100.", "searches for lower electronic states, and single points in r²SCAN, PBEsol and RPBE, in our DFT code, 7 runs (120 to 121 atoms): 26 to 83 s each on one H100.", "a search for paths on the learned potential PET-MAD-S 1.6, 3 runs (121 atoms): 1,798 to 3,006 s each on 4 vCPUs (AMD EPYC, Intel Xeon).", "r²SCAN relaxation of an element's crystal in our DFT code (1 atoms): 9 s on 8 vCPUs (AMD EPYC).", "PBEsol relaxation of an element's crystal in our DFT code (1 atoms): 7 s on 8 vCPUs (AMD EPYC).", "RPBE relaxation of an element's crystal in our DFT code (1 atoms): 8 s on 8 vCPUs (AMD EPYC).", "searches for lower electronic states, and single points in r²SCAN, PBEsol and RPBE, in our DFT code, 3 runs (120 atoms): 27 to 29 s each on one H200."]}